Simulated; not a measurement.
{"formula": "Zr6VGa2", "space_group": "P-62m", "property": "Bader charges", "method": {"name": "r²SCAN, with Bader's analysis of the density", "program": "our DFT code", "known_error": "In our tests on over 100 crystals, our DFT code's and VASP's mean charges of an element differed by 0.01 e in the median, and by about 0.3 e at most, in perchlorates, where our DFT code's match a calculation with all the electrons."}, "notes": ["Sites are numbered by element in the order of the structure's list, and are given only where an element's atoms differ by 0.05 e or more.", "A Bader charge is not an oxidation state: in a salt it's usually smaller, and in an alloy it also counts how the atoms share the space.", "Our own script averages the atoms' charges, and gives any maximum of the density on a bond between two like atoms of a non-metal or metalloid to those atoms.", "Electrons between the atoms, as in an electride, count as an atom's unless the density has a maximum there.", "The remaining notes are on the crystal's structure and ground state.", "r²SCAN can give a metal moments that are too large, or that the real one lacks, and can choose the wrong order."], "caution": "The crystal's structure or ground state is in some doubt; see the notes after the results.", "values": {"mean_charges_e": {"Zr": 0.92, "V": -1.8, "Ga": -1.86}, "charges_of_unlike_sites_e": {"Zr1": 1.1, "Zr2": 0.73}, "mean_basin_volumes_Å3": {"Zr": 18.4, "V": 24.1, "Ga": 26.2}}, "structure": {"cell": {"a": 7.346, "c": 3.998}, "sites": [["Zr", "3f", 0.4147, 0, 0], ["Zr", "3g", 0.7534, 0, 0.5], ["V", "1a", 0, 0, 0], ["Ga", "2d", "1/3", "2/3", 0.5]], "relaxed_in": "r²SCAN", "starting_structure": "a calculated one from the Alexandria database"}, "ground_state": {"method": "r²SCAN", "program": "our DFT code", "energy_above_hull_meV_per_atom": 63, "magnetic_order": "ferrimagnetic", "kind_of_order_is_decided_in_this_method": false}, "notes_on_the_results": {"notes": ["The remaining notes are on the crystal's structure and ground state.", "The magnetic order is undecided, since the lowest states are too close to rank with confidence."]}, "run_times": {"this_property": ["Our DFT code, r²SCAN single point with Bader charges (9 atoms, 672 k-points, spin-polarised): 5.1 min on 4 vCPUs (AMD EPYC)."]}}